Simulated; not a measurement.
{"formula": "CoO2", "space_group": "C2/m", "property": "relaxed structure and formation energy", "method": {"name": "r²SCAN+U+rVV10 (U = 2.3 eV on Co)", "program": "dft", "known_error": "On oxides and halides with a U in our tests, it missed measured formation enthalpies by 0.03 eV per atom and volumes by 2% on average. Its competing phases and elements may have used any of our builds. Put on one zero, their energies agreed within 0.13 meV per atom in nine of ten, but about one magnetic run in fifty ended in another state."}, "notes": ["The hull is built from a list of measured and predicted phases of these elements, in the same method. Most of those were relaxed by a learned potential and then loosely by DFT, which in a few left the potential's cell as it was.", "The energies of the metals with a U, and of O₂, F₂ and Cl₂, each have a shift that is fitted to measured formation enthalpies.", "The formation energy is relative to Co's fitted energy and O₂'s fitted energy.", "Its gap is called direct or indirect in the zone of the magnetic cell, which is twice as large as the crystal's primitive cell and folds its bands.", "In our tests on oxides, the gap in r²SCAN with a U missed measured ones by 0.5 eV on average, and was about as often too wide as too narrow.", "r²SCAN+U+rVV10 can choose the wrong magnetic order, or give one to a crystal that really has none."], "caution": "Some of these results are doubtful; see the notes after them.", "values": {"formation_energy_eV_per_atom": -0.806, "energy_above_hull_meV_per_atom": 200, "band_gap_eV": 1.35, "gap_is_direct": false, "least_direct_gap_eV": 1.84, "density_g_per_cm3": 5.07, "volume_Å3_per_atom": 9.92, "magnetic_order": "antiferromagnetic", "kind_of_order_is_decided_in_this_method": true, "net_moment_μB_per_formula_unit": 0.0, "dimensions_of_bonding": 2, "is_polar": false, "nearest_neighbours_Å": {"Co–O": 1.86}, "neighbours": {"Co": "6 O (4 at 1.86 and 2 at 1.88 Å) [CoO₆ octahedron, angles 82 to 98°]", "O": "3 Co (2 at 1.86 and 1 at 1.88 Å)"}, "shortest_distances_of_other_pairs_Å": {"Co–Co": 2.78}, "lowest_mixture_of_other_formulas": [{"formula": "Co3O4", "space_group": "Fd-3m", "share_of_atoms": 0.778, "formation_energy_eV_per_atom": -1.294, "structure_is_from": "the Materials Project"}, {"formula": "O2", "share_of_atoms": 0.222}], "energy_above_that_mixture_meV_per_atom": 200}, "measured": ["Measured on CoO2 (Cm): volume 10.12 Å³/atom (diffraction)."], "structure": {"cell": {"a": 4.895, "b": 2.783, "c": 4.68, "beta": 111.01}, "sites": [["Co", "2a", 0, 0, 0], ["O", "4i", 0.2597, 0, 0.7871]], "relaxed_in": "r²SCAN+U+rVV10 (U = 2.3 eV on Co)", "before_relaxation": {"source": "a calculated one from the Materials Project", "space_group": "P-1", "cell": {"a": 2.817, "b": 2.847, "c": 19.2, "alpha": 87.22, "beta": 86.95, "gamma": 61.44}, "sites": [["Co", "1a", 0, 0, 0], ["Co", "1h", 0.5, 0.5, 0.5], ["Co", "2i", 0.25, 0.2496, 0.2503], ["O", "2i", 0.0709, 0.0753, 0.7978], ["O", "2i", 0.1789, 0.1744, 0.4512], ["O", "2i", 0.3214, 0.2694, 0.0527], ["O", "2i", 0.4291, 0.4253, 0.7016]]}}, "notes_on_the_results": {"notes": ["DFT reaches this structure both by itself and after a learned potential has taken the relaxation's first steps. No distortion of lower symmetry was looked for, except any that an order of spins or orbitals brings, so the crystal may be unstable against one.", "The crystal's structure is within 0.1 Å of space group R-3m.", "The crystal's relaxation began in space group P-1 with 12 atoms in the primitive cell, and ended within 0.03 Å of the higher symmetry of space group C2/m.", "Through its 6 O, Co shares edges with 6 Co.", "The strongest bonds, judged by their lengths, form layers, and the shortest contact between those is O–O at 2.96 Å.", "Another structure of this formula, one from our own calculations in space group Pnnm, lies 85 meV per atom below the crystal. That structure has a formation energy of −0.891 eV per atom and 8.3 Å³ per atom, and is listed with 6 atoms in its primitive cell. On its own mesh of k-points, that structure's gap is zero in r²SCAN+U+rVV10 (a full calculation may find another magnetic order, and a gap that differs by about 1 eV).", "Another structure of this formula, in space group C2/m, lies 52 meV per atom below the crystal.", "Occupations of the d shells' natural orbitals, out of 1 for each spin, with U = 2.3 eV on Co: Co, majority 0.99 × 3, 0.55 × 2 and minority 0.99 × 2, 0.45, 0.40, 0.14.", "The electrons with a U may settle in several states, and this is the lowest that a search found in this cell."]}, "run_times": {"relaxation_and_ground_state": ["The learned potential PET-OMat, first guess at the structure, which DFT may not use (12 atoms): 11 s on 4 vCPUs (AMD EPYC).", "r²SCAN+U+rVV10 single point, 33 runs (spin-polarised): from 6 s (24 atoms, 28 k-points, light settings) to 20 s (12 atoms, 64 k-points) on 16 vCPUs, summing to 6.8 min.", "r²SCAN+U+rVV10 single point, 5 runs (12 atoms, 56 k-points, light settings): from 8 s to 20 s (spin-polarised) on 4 vCPUs (AMD EPYC), summing to 67 s.", "r²SCAN+U+rVV10 search for the lowest filling of the orbitals, 3 runs (12 atoms, spin-polarised, light settings): from 59 s (25 k-points) to 4.1 min (30 k-points) on 4 vCPUs (AMD EPYC), summing to 8.5 min.", "r²SCAN+U+rVV10 search for the lowest filling of the orbitals (24 atoms, 18 k-points, spin-polarised, light settings): 30 s on 16 vCPUs (AMD EPYC).", "r²SCAN+U+rVV10 relaxation, 10 runs (spin-polarised): from 10 s (12 atoms, 80 k-points, 2 steps) to 66 s (24 atoms, 196 k-points, 2 steps) on 16 vCPUs (AMD EPYC), summing to 4.9 min.", "r²SCAN+U+rVV10 single point, with its SCF unconverged (12 atoms, 64 k-points, spin-polarised): 52 s on 16 vCPUs (AMD EPYC).", "r²SCAN+U+rVV10 single point (12 atoms, 64 k-points, spin-polarised): 1.9 min on 16 vCPUs (AMD EPYC).", "r²SCAN+U+rVV10 single point with band energies, 4 runs (6 atoms, 624 k-points, spin-polarised): from 9 s (bands at 15 k-points) to 13 s (bands at 531 k-points) on 16 vCPUs (AMD EPYC), summing to 42 s.", "Together these used 4.8 vCPU-hours."]}}